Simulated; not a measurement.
{"molecule": "Mo(CO)4(CNMe)", "what": "The cross section and rate for the ionisation of tetracarbonyl(methyl isocyanide)molybdenum by electrons, with its polarisability, in the gas", "formula": "C6H3MoNO4", "ligands": {"CO": "carbonyl", "CNMe": "methyl isocyanide"}, "about": "Each species is calculated as one molecule in vacuum, in its lowest form found. Molecules are chosen to fill series, and some have never been made.", "series": ["The ions of M(CO)4(CNMe), in the gas", "The ions of Mo(CO)4L (L neutral), in the gas", "The ions of Mo(CO)ₙ(CNMe), in the gas"], "method": {"structure": "The lowest form found of the neutral, a singlet, from starts that the learned potential OrbMol-v2 proposed. It was relaxed in ωB97X-D3(BJ), in PySCF.", "cross_section": "The binary-encounter-Bethe (BEB) model of Kim and Rudd (Phys. Rev. A 50, 3954), a formula with no fitted constant, on the binding and kinetic energies of Hartree–Fock orbitals from PySCF 2.15.1. Those are in def2-TZVP. The level with the largest share (100%) of the orbital that ωB97X-D3(BJ)'s ion lacks is moved to ωB97M-V's vertical ionisation energy, as is any that lies above that, and the others keep Hartree–Fock's energies, which are often too deep. The rates depend strongly on those levels, so they're rougher than the peak. It's the total over all the ions that a collision gives, but leaves out excitation followed by autoionisation. Orbitals of like energies are listed together. Atoms beyond Ne have that basis uncontracted, and SBKJC core potentials, after Huo and Kim (Chem. Phys. Lett. 319, 576). Ionisation from those cores is left out.", "on_G₀W₀'s_levels": "The same sum, on ωB97X-D3(BJ)'s orbitals in that basis, with their binding energies from PySCF's G₀W₀ (density-fitted, by analytic continuation), and with no level moved. Each estimates a band of the photoelectron spectrum, without spin–orbit coupling, though beyond about 20 eV a real band often breaks up into satellites. Levels that DFT puts deeper than 40 eV only keep DFT's energies, and are marked so. A level's make-up is Löwdin's, in the free atoms' orbitals.", "dipole_and_polarisability": "ωB97M-V without its VV10 term, in PySCF, with all electrons in x2c-TZVPPall and diffuse functions. The polarisability is the electronic part alone, from the dipole in small static fields."}, "checks_against_measurements": ["On 1 measured peak cross section of a transition metal's compound, BEB on Hartree–Fock's levels is off by 0.30 Å² (2.0%), but that is too few to judge. BEB on G₀W₀'s levels is off by 9.7%.", "The rates, and the cross sections away from the peak, aren't checked.", "On 23 measured first photoelectron bands of transition metals' compounds (mostly closed shells), G₀W₀ is off by a mean of 0.25 eV (2.6%) and at most 0.7 eV, which passes the limit of 5% that was set beforehand. Their deeper levels aren't checked.", "On 16 measured polarisabilities (of hydrides, halides, three metallocenes and OsO4), ωB97M-V is off by a mean of 0.31 Å³ (3.6%), which passes the limit of 6% that was set beforehand, as do its trends. It had no case like this one, so this counts as unchecked."], "vertical_ionisation_energy_eV": {"ωB97M-V": 7.32, "PBE0-D3(BJ)": 7.62, "r²SCAN-D4": 7.72, "B2GP-PLYP-D3(BJ)": 7.71}, "Hartree–Fock_orbitals_[binding_eV,kinetic_eV,electrons]": [[8.0, 44.5, 4, "moved to the ionisation energy"], [8.2, 45.0, 2], [14.0, 38.3, 4], [15.0, 48.7, 2], [15.4, 51.5, 2], [16.1, 52.1, 6], [16.7, 51.9, 4], [17.0, 52.2, 2], [17.1, 49.8, 8], [18.1, 29.6, 4], [18.2, 46.3, 2], [20.7, 67.4, 2], [20.9, 45.7, 2], [21.3, 69.1, 4], [21.8, 62.5, 2], [28.7, 43.9, 2], [35.6, 58.5, 2], [39.8, 76.9, 4], [40.6, 77.4, 4], [49.3, 49.0, 6], [80.4, 32.5, 2], [308.7, 436.2, 12], [425.4, 601.7, 2], [561.2, 794.4, 8]], "BEB_cross_section_Å²": {"8 eV": 0.295, "10 eV": 1.51, "12 eV": 2.64, "15 eV": 4.09, "20 eV": 7.63, "30 eV": 14.3, "50 eV": 20.4, "70 eV": 22.2, "100 eV": 22.2, "200 eV": 18.5, "500 eV": 11.3, "1000 eV": 6.94}, "its_peak": {"eV": 84, "Å²": 22.4}, "BEB_rate_coefficient_for_Maxwellian_electrons_m³_per_s": {"kT = 2 eV": {"value": 1.5e-15, "with_the_methods'_highest_and_lowest_ionisation_energies": [1.2e-15, 1.5e-15]}, "kT = 3 eV": {"value": 7.5e-15, "with_the_methods'_highest_and_lowest_ionisation_energies": [6.5e-15, 7.5e-15]}, "kT = 5 eV": {"value": 3.5e-14, "with_the_methods'_highest_and_lowest_ionisation_energies": [3.2e-14, 3.5e-14]}, "kT = 10 eV": {"value": 1.5e-13, "with_the_methods'_highest_and_lowest_ionisation_energies": [1.5e-13, 1.5e-13]}}, "on_G₀W₀'s_levels": {"G₀W₀_levels_[binding_eV,kinetic_eV,electrons,make-up]": [[7.4, 47.2, 4, "64% Mo 4d"], [7.5, 47.8, 2, "66% Mo 4d, 22% O 2p"], [12.9, 48.2, 2, "38% C 2p, 36% C 2s"], [13.0, 42.2, 4, "38% C 2p, 34% N 2p"], [13.4, 49.0, 2, "33% C 2p, 28% C 2s"], [13.8, 53.7, 2, "30% O 2p, 22% C 2p"], [14.3, 53.1, 4, "64% O 2p, 30% C 2p"], [14.5, 48.7, 2, "29% Mo 4d, 25% C 2p"], [14.8, 52.8, 4, "64% O 2p, 30% C 2p"], [15.3, 51.5, 10, "57% O 2p, 30% C 2p"], [16.9, 30.0, 4, "50% C 2p, 23% N 2p"], [17.5, 67.9, 2, "49% O 2p, 21% C 2s"], [18.1, 69.7, 4, "54% O 2p, 20% O 2s"], [18.6, 55.5, 2, "24% O 2p"], [18.9, 49.0, 2, "24% C 2p, 21% C 2s"], [25.4, 45.8, 2, "40% C 2s, 37% N 2p"], [30.3, 59.1, 2, "50% N 2s, 25% C 2s"], [33.3, 78.1, 4, "58% O 2s"], [34.1, 78.6, 4, "58% O 2s"], [44.0, 49.3, 6, "96% Mo 4p", "DFT's"], [71.0, 32.9, 2, "93% Mo 4s", "DFT's"], [282.2, 435.4, 12, "99% C 1s", "DFT's"], [394.0, 601.1, 2, "99% N 1s", "DFT's"], [524.5, 793.7, 8, "100% O 1s", "DFT's"]], "BEB_cross_section_Å²": {"8 eV": 0.33, "10 eV": 1.58, "12 eV": 2.7, "15 eV": 4.6, "20 eV": 9.68, "30 eV": 17.4, "50 eV": 24.0, "70 eV": 25.9, "100 eV": 25.7, "200 eV": 21.1, "500 eV": 12.8, "1000 eV": 7.84}, "its_peak": {"eV": 80, "Å²": 26.0}, "BEB_rate_coefficient_for_Maxwellian_electrons_m³_per_s": {"kT = 2 eV": 1.6e-15, "kT = 3 eV": 8.4e-15, "kT = 5 eV": 4.1e-14, "kT = 10 eV": 1.8e-13}, "agreement": "Its first level, at 7.34 eV, is within 1% of ωB97M-V's vertical ionisation energy without its spin–orbit shift. Its peak is 16% above that on Hartree–Fock's levels, and its rate at kT = 3 eV is 12% above theirs."}, "in_ωB97M-V": {"dipole_moment_D": 7.32, "mean_polarisability_Å³": 22.5}, "atoms_in_ωB97X-D3(BJ)_Å": "Mo 0.000 0.000 0.000; C 0.541 1.361 -1.433; O 0.925 2.111 -2.207; C -0.394 -1.371 1.470; O -0.529 -2.140 2.306; C 0.088 1.456 1.397; O 0.188 2.273 2.197; C 1.876 -0.343 0.280; O 3.001 -0.556 0.440; C -0.127 -1.537 -1.478; N -0.137 -2.388 -2.270; C -0.102 -3.438 -3.225; H 0.917 -3.846 -3.282; H -0.394 -3.051 -4.212; H -0.797 -4.235 -2.925", "run_times": ["ωB97X-D3(BJ) relaxations of a neutral species, with its vibrations, and its single points in four functionals and with spin–orbit coupling, and its ions at that structure, its Hartree–Fock orbitals and its dipole in small fields, in PySCF (15 atoms): 1,351 s on 16 vCPUs (AMD EPYC).", "ωB97X-D3(BJ) single points of a neutral and its cation, with the neutral's Hartree–Fock orbitals and G0W0 levels, in PySCF (15 atoms): 219 s on 16 vCPUs (Intel Xeon)."]}